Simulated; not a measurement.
{"formula": "Mn3OF5", "space_group": "P1", "property": "magnetic ground state among collinear orders", "method": {"name": "r²SCAN+U (U = 1.7 eV on Mn)", "program": "dft", "known_error": "On oxides and halides with a U in our tests, it told rightly whether a magnet has a net moment or is an antiferromagnet in 158 of 184, missed measured ordered moments by 0.3 μB on average, and gave an order to 10 of 11 that really have none. Its competing phases and elements may have used any of our builds. Put on one zero, their energies agreed within 0.13 meV per atom in nine of ten, but about one magnetic run in fifty ended in another state."}, "notes": ["The moments are spins alone, and a site's is that within a sphere whose radius is about 0.4 of its atom's shortest bond.", "A label such as Mn1 counts that element's sites, in the structure's order.", "The polarisation is averaged over about 0.1 eV."], "caution": "Some of these results are doubtful; see the notes after them.", "structure": {"cell": {"a": 5.796, "b": 5.808, "c": 7.464, "alpha": 73.66, "beta": 73.03, "gamma": 70.84}, "sites": [["Mn", "1a", 0, 0, 0], ["Mn", "1a", 0.0116, 0.0249, 0.5], ["Mn", "1a", 0.3188, 0.3387, 0.1773], ["Mn", "1a", 0.3616, 0.3549, 0.6707], ["Mn", "1a", 0.6786, 0.655, 0.8226], ["Mn", "1a", 0.7007, 0.6412, 0.3487], ["O", "1a", 0.5952, 0.558, 0.6183], ["O", "1a", 0.9841, 0.3648, 0.3365], ["F", "1a", 0.0517, 0.6637, 0.6743], ["F", "1a", 0.1253, 0.1324, 0.6995], ["F", "1a", 0.2302, 0.2405, 0.9714], ["F", "1a", 0.3113, 0.698, 0.9939], ["F", "1a", 0.4016, 0.945, 0.3344], ["F", "1a", 0.4395, 0.4241, 0.3696], ["F", "1a", 0.65, 0.0307, 0.6857], ["F", "1a", 0.6789, 0.2958, 0.0078], ["F", "1a", 0.7737, 0.741, 0.055], ["F", "1a", 0.9179, 0.9, 0.3019]], "relaxed_in": "r²SCAN+U (U = 1.7 eV on Mn)", "starting_structure": "a calculated one from the Materials Project"}, "values": {"magnetic_order": "ferrimagnetic", "kind_of_order_is_decided_in_this_method": false, "net_moment_μB_per_formula_unit": 9.0, "magnetisation_T": 0.94, "site_moments_μB": {"Mn1": -4.21, "Mn2": 4.02, "Mn3": 3.85, "Mn4": 3.92, "Mn5": 4.04, "Mn6": 3.53, "O1": -0.08, "O2": -0.09, "F1": 0.06, "F5": 0.05, "F6": 0.07, "F7": 0.07, "F10": 0.03}, "spin_polarisation_at_fermi_level_percent": 100, "whole_band_gap_of_the_insulating_spin_eV": 4.26, "list_of_orders": [{"order": "the ground state's order (spins opposed in none of the Mn2–Mn3 pairs at 3.07 Å, all of the Mn1–Mn6 pairs at 3.29 Å, none of the Mn2–Mn5 pairs at 3.35 Å, none of the Mn3–Mn5 pairs at 3.36 Å, all of the Mn1–Mn3 pairs at 3.81 Å, all of the Mn1–Mn5 pairs at 3.82 Å and none of the Mn2–Mn4 pairs at 3.85 Å)", "energy_meV_per_magnetic_atom": -3.0}, {"order": "parallel spins", "energy_meV_per_magnetic_atom": 0}, {"order": "spins opposed in none of the Mn2–Mn3 pairs at 3.07 Å, none of the Mn1–Mn6 pairs at 3.29 Å, all of the Mn2–Mn5 pairs at 3.35 Å, none of the Mn3–Mn5 pairs at 3.36 Å, all of the Mn1–Mn3 pairs at 3.81 Å, none of the Mn1–Mn5 pairs at 3.82 Å and none of the Mn2–Mn4 pairs at 3.85 Å", "energy_meV_per_magnetic_atom": 0.8}, {"order": "spins opposed in all of the Mn2–Mn3 pairs at 3.07 Å, none of the Mn1–Mn6 pairs at 3.29 Å, all of the Mn2–Mn5 pairs at 3.35 Å, none of the Mn3–Mn5 pairs at 3.36 Å, none of the Mn1–Mn3 pairs at 3.81 Å, none of the Mn1–Mn5 pairs at 3.82 Å and all of the Mn2–Mn4 pairs at 3.85 Å", "energy_meV_per_magnetic_atom": 21}]}, "ground_state": {"method": "r²SCAN+U", "program": "dft", "energy_above_hull_meV_per_atom": 43}, "notes_on_the_results": {"notes": ["By their coarse meshes of k-points, the list's energies can be several meV off.", "Another structure of this formula, one from the Materials Project in space group C2/m, lies 22 meV per atom below the crystal.", "The magnetic order is undecided, since the lowest states are too close to rank with confidence. One of them has opposed spins and no net moment, and the values are for another. Spins are parallel out to 3.09 Å, and opposed in all of the Mn1–Mn6 pairs at 3.29 Å and in none of the Mn2–Mn5 pairs at 3.35 Å.", "This is the lowest state found from 45 collinear starts. The list's distances and energies, per Mn, are from rougher runs with fewer k-points, on the structure relaxed from parallel spins. With the full k-points, and relaxed only where that promised a gain, this state lies 2.9 meV per Mn below parallel spins. Relaxing this order promised next to no gain, so its structure is the one to which the parallel start relaxed. The list leaves out further states, from +1.4 up.", "The electrons with a U may settle in several states, and this is the lowest that a search found in this cell.", "It is a half-metal, with its gap in the minority spin.", "The crystal comes out as a metal with its U, which suits insulators: a U favours moments, and an order of charges or orbitals that would open a gap can be missed."]}}